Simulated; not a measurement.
{"formula": "V3SBr6Cl", "space_group": "Cm", "property": "effective masses", "method": {"name": "r²SCAN+U+rVV10 without spin–orbit coupling or phonons, as the bare bands' conductivity masses, averaged over each edge's carriers at 300 K", "program": "The DFT code and BoltzTraP2 26.3.1"}, "notes": ["The layers lie in the ab plane.", "A carrier's mass is the harmonic mean over directions.", "The distance to the next band is the least at one k-point, among the states within 0.1 eV of the edge.", "A density-of-states mass is that of one band with both spins which would hold as many carriers.", "The moments are held in their order, which a real crystal may have lost at 300 K. Another order, even of nearly the same energy, can halve or double a heavy mass.", "These masses can depend strongly on the U, and with the same U two codes differed by a quarter in one of our tests. Real carriers in such a crystal may hop as small polarons, which are left out.", "The remaining notes are on the crystal's structure and ground state.", "In our tests on five chlorides and bromides, the gap in r²SCAN with a U was up to 1.5 eV too narrow.", "r²SCAN+U+rVV10 can choose the wrong magnetic order, or give one to a crystal that really has none.", "With a U, an order of the d orbitals can distort a crystal far more than it really does."], "caution": "Some of these results are doubtful; see the notes after them.", "structure": {"cell": {"a": 12.725, "b": 7.177, "c": 6.002, "beta": 90.33}, "sites": [["V", "2a", 0, 0, 0], ["V", "4b", 0.2456, 0.2382, 0.9963], ["S", "2a", 0.1634, 0, 0.7924], ["Br", "2a", 0.328, 0, 0.2564], ["Br", "2a", 0.6659, 0, 0.763], ["Br", "4b", 0.0816, 0.2459, 0.2467], ["Br", "4b", 0.4136, 0.2519, 0.7642], ["Cl", "2a", 0.8296, 0, 0.2197]], "relaxed_in": "r²SCAN+U+rVV10 (U = 1 eV on V)", "starting_structure": "a calculated one, made by putting other elements into a structure from the Materials Project or the Crystallography Open Database and relaxing it with the learned potential PET-OMat"}, "values": {"electron_mass_mₑ": 16, "electron_masses_by_direction_mₑ": {"at 7° from a": 11, "along b": 17, "at 7° from the normal to the ab plane": 25}, "electron_mass_within_layers_mₑ": 14, "electron_density_of_states_mass_mₑ": 9.1, "effective_density_of_conduction_states_at_300_K_per_cm3": 6.8e+20, "conduction_bottom_at": "Γ", "distance_to_the_next_conduction_band_of_its_spin_eV": 0.01, "distance_to_the_conduction_bottom_of_the_other_spin_eV": 1.05, "hole_mass_mₑ": 6.1, "hole_masses_by_direction_mₑ": {"at 21° from c": 4.2, "at 4° from [101]": 6.1, "along b": 11}, "hole_mass_within_layers_mₑ": 7.5, "hole_density_of_states_mass_mₑ": 5.5, "effective_density_of_valence_states_at_300_K_per_cm3": 3.2e+20, "valence_top_at": "Γ", "distance_to_the_next_valence_band_of_its_spin_eV": 0.0, "distance_to_the_valence_top_of_the_other_spin_eV": 0.58}, "ground_state": {"method": "r²SCAN+U+rVV10", "program": "dft", "energy_above_hull_meV_per_atom": 32, "magnetic_order": "ferromagnetic", "kind_of_order_is_decided_in_this_method": false}, "notes_on_the_results": {"notes": ["The gap of these bands, 1.00 eV, is well under HSE06's, 2.10, but HSE06 can overstate the gaps of such compounds, so either may be the nearer.", "The remaining notes are on the crystal's structure and ground state.", "The crystal's relaxation began in space group P3m1 with 11 atoms in the primitive cell, and didn't keep that symmetry."], "on_the_method": {"known_error": "We have no test on magnets or on bands as narrow as its electrons' and holes', whose masses depend strongly on the functional and the U, and whose real carriers often hop as small polarons."}}, "run_times": {"this_property": ["r²SCAN+U+rVV10 single point with band energies, 6 runs (11 atoms, 144 k-points, spin-polarised): from 14 s (bands at 1 k-point) to 83 s (bands at 320 k-points) on 16 vCPUs, summing to 4.9 min.", "BoltzTraP2, band interpolation and Boltzmann transport (11 atoms, 8 bands, 562 irreducible k-points): 6 s on 4 vCPUs (AMD EPYC).", "Together these used 79 vCPU-minutes."]}}